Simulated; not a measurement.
{"formula": "ZrTl", "space_group": "P4/mmm", "property": "orbital make-up of the electronic states", "method": {"name": "r²SCAN, with Löwdin's projections of the states", "program": "our DFT code", "known_error": "In our tests on 61 crystals, our DFT code and VASP agreed within 0.05 eV on a centre and 1 point on a share nine times in ten, but another choice of orbitals often changes a share by 10 to 60% of itself, and typically moves a centre by 0.1 eV, or by 0.3 for an early metal's d and 0.7 for a metal's p."}, "notes": ["Our DFT code projects the states on free atoms' orbitals, made orthogonal by Löwdin's method, and our own script averages over energy, so counts and shares are approximate.", "A shell's centre is the mean energy of the middle 80% of its filled states, over all its element's atoms, and its marks are the means around their 10% and 90% points. Its count includes its share of the bonds, so a formally empty shell has one too.", "Energies are from the Fermi level, and states are counted down to −17 eV. A shell may have gaps between its marks, so its centre is a mean and needn't be a level. Weight in a distant band can pull a mark far out, and the centre too.", "Densities of states are of both spins, and are converged to about 5%, except beside narrow peaks and in dips. Those at the Fermi level are averaged over about 0.1 eV, so beside a steep edge they take in its tail.", "The rest of the states lies in shells that aren't named, such as most elements' outer s, or in no orbital, as between the atoms. Most metals' empty p shells aren't projected on, so their neighbours' counts and shares take in part of that weight.", "These states are calculated without spin–orbit coupling, which would split Tl 6p."], "caution": "The crystal's structure or ground state is in some doubt; see the notes after the results.", "values": {"filled_shells": {"Zr 4d": {"electrons_per_atom": 3.1, "centre_eV": -1.53, "lower_mark_eV": -5.4, "upper_mark_eV": -0.3}, "Tl 6s": {"electrons_per_atom": 1.2, "centre_eV": -7.2, "lower_mark_eV": -9.3, "upper_mark_eV": -3.7}, "Tl 6p": {"electrons_per_atom": 2.2, "centre_eV": -2.77, "lower_mark_eV": -7.5, "upper_mark_eV": -0.9}}, "states_at_the_fermi_level_per_eV_per_atom": 0.58, "mean_states_per_eV_per_atom_in_ranges_from_the_fermi_level": {"−1.5 to 0 eV": 0.77, "−0.3 to 0 eV": 0.63, "0 to 0.3 eV": 0.57, "0 to 1.5 eV": 0.56}, "shares_at_the_fermi_level_percent": {"Zr 4d": 77, "Tl 6p": 16, "Tl 6s": 3, "the rest": 4}, "states_at_the_fermi_level_per_eV_per_atom_of_its_element": {"Zr 4d": 0.89, "Tl 6s": 0.033, "Tl 6p": 0.18}}, "structure": {"cell": {"a": 3.208, "c": 4.377}, "sites": [["Zr", "1a", 0, 0, 0], ["Tl", "1d", 0.5, 0.5, 0.5]], "relaxed_in": "r²SCAN", "starting_structure": "a calculated one, made by putting other elements into a structure from the Materials Project or the Crystallography Open Database and relaxing it with the learned potential PET-OMat"}, "ground_state": {"method": "r²SCAN", "program": "our DFT code", "energy_above_hull_meV_per_atom": 0, "magnetic_order": "none"}, "notes_on_the_results": {"notes": ["Within 1.5 eV of the Fermi level the density of states, per eV and atom and averaged over about 0.1 eV, is highest (1.03) at −0.70 eV. It stays above half of that from −2.88 to +0.38 eV, which reaches beyond those 1.5 eV. Within 1.5 eV of the Fermi level it is lowest (0.39) at +0.70 eV.", "The remaining notes are on the crystal's structure and ground state.", "Learned potentials relaxed some other structures of this formula and put them higher, and DFT didn't calculate them, so one may still be lower."]}, "run_times": {"this_property": ["Our DFT code, r²SCAN single point with density of states (2 atoms, 968 k-points, 6,000-point k-mesh for the density of states): 13 s on 4 vCPUs (Intel Xeon)."]}}